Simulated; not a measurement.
{"formula": "Ba3Au4Si4", "space_group": "C2/m", "property": "optical response and colour of a metal", "method": {"name": "r²SCAN", "program": "dft", "known_error": "In our tests on 21 metals, its reflectance near 633 nm missed the measured one by 4 percentage points in the median, but by 19 to 28 in copper, TiN and AuAl₂, and in an earlier test by 38 in VN."}, "notes": ["The spectrum is that of independent particles, without local fields or spin–orbit coupling. The free electrons' damping isn't calculated, but taken as 0.1 eV. The transitions between bands are smeared by 0.1 eV, and their lifetimes, which would smooth peaks and dips, are left out.", "A reflectance is a flat surface's at normal incidence, and the colour is that of its mirror reflection in daylight. They and ε are means over polarisations. The film is free-standing and has that mean ε, and the sunlight is AM1.5G. The sphere is far smaller than the wavelength, and a value for a range is a mean over photon energy.", "r²SCAN puts the filled d bands of Au too high, so any transitions from them begin too low, in a true metal by some tenths of an eV.", "The lowest plasmon is taken as the first energy at which ε₁ rises through zero with an ε₂ under 2, or under 5 if that zero is sharp. The strongest peak of energy loss can lie far higher. Over 8 eV ε₁ often grazes zero, so the plasmon can be many eV wide, and another zero could have counted. Its energy hasn't been tested against measurement."], "structure": {"cell": {"a": 25.471, "b": 4.461, "c": 4.812, "beta": 100.89}, "sites": [["Ba", "2a", 0, 0, 0], ["Ba", "4i", 0.352, 0, 0.8501], ["Au", "4i", 0.098, 0, 0.594], ["Au", "4i", 0.2514, 0, 0.2239], ["Si", "4i", 0.2001, 0, 0.6792], ["Si", "4i", 0.4525, 0, 0.4497]], "relaxed_in": "r²SCAN", "starting_structure": "a calculated one from the Alexandria database"}, "values": {"unscreened_plasma_energy_of_free_electrons_eV": 3.3, "least_unscreened_plasma_energy_over_polarisations_eV": 2.85, "polarisation_of_plasmon_and_onset": "in the direction in which the crystal conducts best", "lowest_plasmon_eV": 11.51, "interband_onset_eV": null, "reflectance_percent": {"450 nm": 35, "550 nm": 48, "633 nm": 56, "650 nm": 57}, "permittivity_at_633_nm": {"ε1": -3.7, "ε2": 12}, "interband_ε2": {"0.5 eV": 49, "0.75 eV": 32, "1 eV": 28, "1.25 eV": 21, "1.5 eV": 16, "2 eV": 11, "3 eV": 8.1, "5 eV": 7.0}, "plasmonic_quality_−ε1/ε2_at_633_nm": 0.3, "colour_CIELAB": {"L*": 75, "a*": 2, "b*": 14, "C*": 14}, "sunlight_absorbed_by_an_opaque_piece_percent": 46, "daylight_through_a_10_nm_film_percent": 41, "width_of_hyperbolic_range_eV": 0.0, "absorption_of_a_small_sphere_in_water_um2_per_um3": {"400 to 700 nm": 25, "700 to 1350 nm": 6.4}, "mean_interband_ε2_from_800_to_2500_nm": 27}, "ground_state": {"method": "r²SCAN", "program": "dft", "energy_above_hull_meV_per_atom": 55, "magnetic_order": "none"}, "notes_on_the_results": {"notes": ["The free electrons' plasma energy is 3.30 eV (3.9 along b, 3.1 nearly perpendicular to the bc plane and 2.9 at 4° from c). The plasmon is given for light polarised in the direction in which the crystal conducts best. That polarisation's ε₁ first rises through zero at 2.69 eV, but with an ε₂ of 7.6 that is too damped to count as a plasmon. The lowest zero that is sharp, or has little loss, is the plasmon at 11.51 eV.", "Up to 8 eV, the mean ε₂ of the transitions between bands has a local peak of 7.9 at 4.6 eV. For light polarised in the direction in which the crystal conducts best, the ε₂ of the transitions between bands is already over 1 at 0.3 eV, the lowest energy that is looked at, so no onset is given. A clear window, in which it stays under 1 just above the plasmon, is looked for only where the plasmon lies under 5 eV.", "At 633 nm, by axis, ε is −9.1 + 9.1i perpendicular to the bc plane, −4.9 + 12i along b and 3.0 + 15i along c. Depending on the polarisation, the reflectance runs from 46 to 67%, a contrast of 21 points.", "The absorption of a small sphere of it in water has no strong, clear peak between 0.5 and 5 eV, but rises to 59 μm² per μm³ by 5 eV. The sphere's plasmon needs ε₁ near −3.5 and a small ε₂.", "From 0.94 eV to 2.68 eV, ε₁ is negative for one polarisation and positive for another, and that is the widest of several such stretches. But to count as hyperbolic it has to be larger in size than ε₂ in both, and no such range is 0.05 eV wide. Within that stretch it comes nearest at 1.38 eV, where ε is −18 + 24i perpendicular to the bc plane and 8.2 + 11i along c."]}, "run_times": {"this_property": ["r²SCAN single point with independent-particle optics (11 atoms, 240 k-points, 153 bands, k·p interpolation between the k-points): 66 s on 16 vCPUs (AMD EPYC)."]}}